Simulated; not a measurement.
{"series": "Films of Ti3SiC2 (312 MAX phase) with diffuse faces", "what_changes": "the face and the current's direction", "about": "These values are gathered from the members' own records, and the series may have further members that aren't given here. A pair of members is compared in the methods that have both. The methods disagree on it if two put it in opposite orders, each by more than any stated margin, and it's otherwise too close to tell if one is within that margin. Signs are counted likewise. A percentage is null where the mean size is within the margin. Agreement between methods doesn't show that they're right.", "quantities": [{"quantity": "the resistivity at 10 nm and 295 K, in µΩ cm", "methods_and_checks": ["Plane-wave PAW DFT, on perfect crystals, each at its functional's own 0 K lattice. Each film or square line is a flawless single crystal at 295 K, with the bulk's bands, and with walls that are assumed to scatter every electron diffusely. Grain boundaries, liners, surface states and confinement are left out, so the narrowest widths only show that model's limit. It's solved in the relaxation-time approximation, in which each state takes the transport time of the nearest patch of the Fermi surface in the bulk's full Boltzmann solution for scattering by phonons. A mean is over 192 evenly spread orientations, as for long grains in series. This model passed its lab check on elemental metals' films. With diffuse faces the main method differed from 16 measured rises in resistivity of thin single-crystal films, of 6 elemental metals and nearly all from one laboratory, by 39% on average (12 too low), where our limit for passing is 50%, and gave about half of the one magnet's. It differed from 12 less certain values by a factor of 1.5 on average. An earlier study of this model missed a stricter limit on more films. Lines are unchecked. No compound has a firm check. The indices count a conventional cell whose a, b and c are 3.07, 3.07 and 17.68 Å."], "members": [{"member": "(0001), with the current along [11-20]", "r²SCAN": 21.8, "PBEsol": 18.2, "RPBE": 21.5}, {"member": "(0001), with the current at right angles to [11-20]", "r²SCAN": 21.8, "PBEsol": 18.2, "RPBE": 21.5}, {"member": "(10-10), with the current along [-12-10]", "r²SCAN": 25.8, "PBEsol": 22.4, "RPBE": 25.9}, {"member": "(10-10), with the current at right angles to [-12-10]", "r²SCAN": 28.9, "PBEsol": 24.4, "RPBE": 28.6}, {"member": "(11-20), with the current along [1-100]", "r²SCAN": 25.3, "PBEsol": 21.7, "RPBE": 25.1}, {"member": "(11-20), with the current at right angles to [1-100]", "r²SCAN": 29.3, "PBEsol": 25.0, "RPBE": 29.0}, {"member": "(10-11), with the current along [-12-10]", "r²SCAN": 25.8, "PBEsol": 22.5, "RPBE": 25.9}, {"member": "(10-11), with the current at right angles to [-12-10]", "r²SCAN": 29.5, "PBEsol": 25.2, "RPBE": 29.3}], "agreement": {"margin": 0.3, "all methods": {"on_each_member's_sign": {"agree": 8, "disagree": 0}, "on_each_pair's_order": {"agree": 25, "disagree": 0, "too_close_to_tell": 3}}, "PBEsol against r²SCAN": {"on_each_member's_sign": {"agree": 8, "disagree": 0}, "on_each_pair's_order": {"agree": 25, "disagree": 0, "too_close_to_tell": 3}, "mean_difference": -3.83, "mean_absolute_difference_as_percent_of_the_mean_size": 14.7, "mean_absolute_difference_in_changes_between_members_as_percent_of_their_mean_size": 14.7}, "RPBE against r²SCAN": {"on_each_member's_sign": {"agree": 8, "disagree": 0}, "on_each_pair's_order": {"agree": 25, "disagree": 0, "too_close_to_tell": 3}, "mean_difference": -0.175, "mean_absolute_difference_as_percent_of_the_mean_size": 0.9, "mean_absolute_difference_in_changes_between_members_as_percent_of_their_mean_size": 5.1}}}]}